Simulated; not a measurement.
{"formula": "LiPaVO5", "space_group": "C2/c", "property": "orbital make-up of the electronic states", "method": {"name": "r²SCAN, with Löwdin's projections of the states", "program": "our DFT code", "known_error": "In our tests on 61 crystals, our DFT code and VASP agreed within 0.05 eV on a centre and 1 point on a share nine times in ten, but another choice of orbitals often changes a share by 10 to 60% of itself, and typically moves a centre by 0.1 eV, or by 0.3 for an early metal's d and 0.7 for a metal's p."}, "notes": ["Our DFT code projects the states on free atoms' orbitals, made orthogonal by Löwdin's method, and our own script averages over energy, so counts and shares are approximate.", "A shell's centre is the mean energy of the middle 80% of its filled states, over all its element's atoms, and its marks are the means around their 10% and 90% points. Its count includes its share of the bonds, so a formally empty shell has one too.", "What a shell has below the lowest energy that is counted, as in the 2s bands of N, O and F, is left out, so its count can be short.", "Energies are from the valence-band top, and states are counted down to −12 eV. A shell may have gaps between its marks, so its centre is a mean and needn't be a level. Weight in a distant band can pull a mark far out, and the centre too.", "In reality the 5f states of Pa are much changed by spin–orbit coupling and by correlation, which are left out, so their figures are only a rough guide.", "The shares of the highest filled and the lowest empty state are means over any states that are degenerate with them. Those within 0.3 eV can differ, since a flatter band nearby can outweigh that state.", "The rest of the states lies in shells that aren't named, such as most elements' outer s, or in no orbital, as between the atoms. Most metals' empty p shells aren't projected on, so their neighbours' counts and shares take in part of that weight.", "The d shell of Pa is wide enough to take in part of the neighbours' states, so its weight in the filled states can be too high.", "The remaining notes are on the crystal's structure and ground state.", "Few compounds of Pa have been made, so a missing competing phase is likelier than usual.", "r²SCAN can choose the wrong magnetic order, or give one to a crystal that really has none."], "caution": "The crystal's structure or ground state is in some doubt; see the notes after the results.", "structure": {"cell": {"a": 8.289, "b": 8.486, "c": 8.085, "beta": 121.85}, "sites": [["Li", "4e", 0, 0.3184, 0.25], ["Pa", "4a", 0, 0, 0], ["V", "4e", 0, 0.6338, 0.25], ["O", "4e", 0, 0.0887, 0.25], ["O", "8f", 0.0034, 0.2489, 0.9321], ["O", "8f", 0.1891, 0.4934, 0.3345]], "relaxed_in": "r²SCAN", "starting_structure": "a calculated one from the Alexandria database"}, "values": {"filled_shells": {"Pa 6d": {"electrons_per_atom": 1.6, "centre_eV": -5.92, "lower_mark_eV": -6.8, "upper_mark_eV": -4.4}, "Pa 5f": {"electrons_per_atom": 1.5, "centre_eV": -4.64, "lower_mark_eV": -5.7, "upper_mark_eV": -2.5}, "V 3d": {"electrons_per_atom": 3.0, "centre_eV": -4.75, "lower_mark_eV": -6.6, "upper_mark_eV": -0.2}, "O 2p": {"electrons_per_atom": 4.7, "centre_eV": -4.98, "lower_mark_eV": -6.5, "upper_mark_eV": -3.6}}, "shares_within_0.3_eV_of_the_valence_band_top_percent": {"V 3d": 65, "O 2p": 19, "Pa 5f": 11, "Pa 6d": 2, "the rest": 2}, "shares_within_0.3_eV_of_the_conduction_band_bottom_percent": {"V 3d": 61, "Pa 5f": 20, "O 2p": 14, "Pa 6d": 3, "the rest": 2}, "shares_of_the_highest_filled_state_percent": {"V 3d": 69, "O 2p": 26, "Pa 6d": 3, "the rest": 2}, "shares_of_the_lowest_empty_state_percent": {"V 3d": 57, "Pa 5f": 29, "O 2p": 11, "the rest": 3}, "other_spins_edge_below_the_valence_band_top_eV": 3.21, "other_spins_edge_above_the_conduction_band_bottom_eV": 0.51, "top_and_bottom_have_opposite_spins": false}, "ground_state": {"method": "r²SCAN", "program": "our DFT code", "energy_above_hull_meV_per_atom": 118, "magnetic_order": "ferromagnetic"}, "notes_on_the_results": {"notes": ["The remaining notes are on the crystal's structure and ground state.", "Without a U, the gap in r²SCAN of a compound with moments on an open d shell can be several times too narrow."]}, "run_times": {"this_property": ["Our DFT code, r²SCAN single point with density of states (16 atoms, 180 k-points, 800-point k-mesh for the density of states, spin-polarised): 86 s on 16 vCPUs (Intel Xeon)."]}}